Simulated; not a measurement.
{"subject": "A step of wet etching: the Si–Br bond of SiH₂(SiH₃)–Br, attacked in water by water, helped by HF, with 3 further water molecules", "context": "The cluster is a free molecule that stands for one site of silicon after a halogen's etch, with no lattice to hold it. The etchant is met in dilute HF. Clusters and etchants are crossed systematically, so this needn't be a workable etch, and one step's rate isn't a film's etch rate.", "cluster_smiles": "[SiH3][SiH2:1][Br:2]", "etchant_smiles": "[OH2:3].F", "numbered_atoms": "1 is the centre, 2 leaves it, and 3 or an atom like it attacks. Protons on N, O, S and halogens are free to move, so the names are of the starting forms.", "total_charge": 0, "method": {"search": "A learned potential (OrbMol-v2), with a correction for the solvent that we fitted to DFT, searched at random for the complexes, intermediates and saddles, with protons passing directly or by way of the other molecules. It kept only paths on which the named etchant breaks the named bond, though a water may bind the centre too, and which leave the cluster's other bonds whole. So an attack by another of the molecules, on another bond or on a capping group may be faster. Most of that search ran on a quicker network that we taught to copy the potential, which then refined the lowest. All structures are closed shells, so no path by way of radicals, or of the solid's own electrons and holes, was searched.", "structures_and_vibrations": "B3LYP-D4 in PySCF, in a C-PCM continuum of water with SMD's radii (but at least 2 Å for metals), then converged the lowest candidates, followed each saddle downhill to both its ends by relaxations in short steps, and gave the vibrations, by differences of its forces. Its basis is def2-SVP on H to F, and def2-TZVP on heavier atoms without the main groups' f functions, with diffuse functions on N, chalcogens and halogens. Every structure, vibration and energy here is from DFT or beyond. ", "energies": "Final energies are single points by PySCF, in the def2-TZVPD basis with density fitting, in SMD's continuum of water at 25 °C, with SMD18's radii for Br and I and at least 2 Å for each metal. Elements past Kr have def2's scalar-relativistic core potentials, and there is no other relativity, no spin–orbit coupling and no counterpoise correction. The second continuum is C-PCM, with 1.2 times the van der Waals radii (1.32 Å for H, and at least 2.4 Å for metals) and no surface tensions. The values in a vacuum are on the same structures. There most ions with two or more negative charges don't bind their last electrons, which only the basis holds in. CCSD(T) is a composite estimate of its basis limit in a vacuum, with ωB97M-V's solvation energy added: Hartree–Fock in quadruple zeta, MP2's correlation extrapolated from triple and quadruple zeta (both by PySCF), and Psi4's DLPNO-CCSD(T) less its local MP2 in triple zeta, with its normal cut-offs, but for a tight one on pairs and looser ones on triples. The bases are jun-cc-pV(n+d)Z for H, B to F and Al to Cl, cc-pwCVnZ for the d block, and aug-cc-pwCVnZ less its highest diffuse shell for the heavier p block, with core potentials from Cu on. The d block's outer cores and the heavier p block's d shells are correlated, and other cores are frozen. On 14 small reactions of ours, the local approximation was 0.014 eV (0.6% of their mean size) from canonical CCSD(T) on average, and at most 0.04 eV (3%), and bound every complex a little too weakly.", "charges_and_bond_orders": "Charges, Wiberg's bond orders (both in intrinsic atomic orbitals) and frontier levels are ωB97M-V's in SMD. Atoms are numbered by their lines in that point's own structure, and angles are in degrees.", "free_energies": "A free energy adds to each method's energy the zero-point and thermal terms of a rigid rotor and harmonic oscillator, with Grimme's free-rotor entropy for soft modes, at 1 mol/L. Each state is the lowest arrangement that was found for it, with no symmetry number or entropy of conformers, so values are for one bond. Changes of conformer and of hydrogen bonds, the moves of protons away from an intermediate's centre or within the reactants' and products' complexes, and a metal's uptake of water are all taken to be fast.", "barriers_and_rates": "The barrier is the largest rise in free energy along the path, from the separate reactants, their complex, or any intermediate that is reached before that rise's top. B3LYP-D4, with estimated thermal terms, judges which minima off the path are so reached. But where such a minimum seemed deep enough to raise the barrier, and its way in lay within about 30 kJ/mol of that top, ωB97M-V at 25 °C settles it for all methods. Every method's barrier is along the path that is lowest by ωB97M-V, which needn't be its own lowest. Rates are Eyring's, with no tunnelling or recrossing. The continuum is that of pure water at 25 °C at every temperature, which is a rough stand-in for a hot or concentrated bath, and its own entropy is counted in the energy. Bringing molecules together costs a gas's entropy here, so a barrier from the separate reactants probably grows too fast with temperature, by roughly 15 kJ/mol in 100 K, and these rates give no reliable activation energy. One sort of minimum off the path doesn't count towards the barrier: one with another of the molecules on its centre, if breaking the named bond from there was found to be clearly easier than returning to the path."}, "known_errors": "These calculations missed their check against measurements, in every method. On 31 measured rates of molecules in water, ωB97M-V's barriers are 13 kJ/mol (17%) off on average, which is over a hundredfold in rate. It orders 49 of 53 clearly different pairs of molecules' rates rightly, but its differences are about as far off as the measured ones are large. Against 19 etch rates of Si, Ge and their compounds, each taken as one site's barrier, it's 27 kJ/mol (30%) off, and orders only 16 of 21 clear pairs rightly, so it doesn't predict selectivities. Its 22 activation energies are 30 kJ/mol (51%) too low on average. No molecule tested an oxidation, fluoride's attack on Si, or any bond of Si or Ge but Si–O, and nothing tested HfO₂, ZrO₂, a low-k film or any III–V compound but AlN. Water's own path also runs in such a bath, so a barrier above water's doesn't mean that this etchant slows the step. In our own tests, three new searches in place of the one, with an earlier and less thorough way of following them up, moved 102 barriers by 4 kJ/mol (6%) on average, 13 of them by over 10, and by at most 26. Converging and vibrating the structures again in a triple-zeta basis on every atom moved 21 smaller cases' barriers by 1.2 kJ/mol (1.4%) on average, and by at most 4. The forces leave out the grid's response. Adding it, on a finer grid, moved 34 structures' free energies by 0.3 kJ/mol on average (0.4% of a typical barrier), and by at most 3.", "separate_reactants": {"about": "The zero of every level is the cluster alone at 1 mol/L, and the etchant together with its waters at 1 mol/L, each in the continuum.", "cluster": {"centre": "Si2", "centre's_charge": 0.54, "centre's_neighbours": [{"atoms": "Si2–Br3", "group": "Br, which leaves", "length_ang": 2.28, "bond_order": 0.89, "charge": -0.33, "hydrogen_bonds_accepted": 0}, {"atoms": "Si2–Si1", "group": "SiH₃", "length_ang": 2.344, "bond_order": 0.98, "charge": 0.41, "angle_from_the_leaving_atom": 107}, {"atoms": "Si2–H7", "group": "H", "length_ang": 1.482, "bond_order": 0.94, "charge": -0.12, "angle_from_the_leaving_atom": 106}, {"atoms": "Si2–H8", "group": "H", "length_ang": 1.481, "bond_order": 0.94, "charge": -0.12, "angle_from_the_leaving_atom": 106}], "highest_filled_eV": -9.959, "lowest_empty_eV": 0.653}, "etchant_with_its_waters": {"molecules": "HF + 4 H₂O", "highest_filled_eV": -11.544, "imaginary_modes_counted_as_real_per_cm": ["13i"]}}, "mechanism": "associative: the centre takes a new group, and the bond breaks afterwards", "lowest_path_found": [{"point": "the reactants' complex", "molecules": "Si₂H₅Br + HF + 4 H₂O", "free_energy_at_25_C_kJ_per_mol": {"ωB97M-V": 27.4, "PBE0-D3(BJ)": 29.1, "r²SCAN-D4": 28.4, "LC-ωPBE-D3(BJ)": 29.4, "ωB97M-V in C-PCM": 30.0}, "energy_without_thermal_terms_by_ωB97M-V_kJ_per_mol": -26.7, "centre": "Si2", "centre's_charge": 0.55, "centre's_neighbours": [{"atoms": "Si2–Br3", "group": "Br, which leaves", "length_ang": 2.349, "bond_order": 0.77, "charge": -0.42, "hydrogen_bonds_accepted": 0}, {"atoms": "Si2–Si1", "group": "SiH₃", "length_ang": 2.343, "bond_order": 0.98, "charge": 0.41, "angle_from_the_leaving_atom": 104}, {"atoms": "Si2–H12", "group": "H", "length_ang": 1.475, "bond_order": 0.94, "charge": -0.13, "angle_from_the_leaving_atom": 100}, {"atoms": "Si2–H13", "group": "H", "length_ang": 1.474, "bond_order": 0.94, "charge": -0.13, "angle_from_the_leaving_atom": 100}]}, {"point": "held point 1", "what": "No lower saddle was found for this part, in which Si2–O7 forms. In its place this is the structure relaxed with Si2–O7 held apart, from which DFT falls to the bonded side when it's let go.", "force_left_on_that_bond_eV_per_ang": 0.07, "free_energy_at_25_C_kJ_per_mol": {"ωB97M-V": 32.1, "PBE0-D3(BJ)": 32.0, "r²SCAN-D4": 31.7, "LC-ωPBE-D3(BJ)": 31.6, "ωB97M-V in C-PCM": 35.9}, "energy_without_thermal_terms_by_ωB97M-V_kJ_per_mol": -19.8, "centre": "Si2", "centre's_charge": 0.53, "centre's_neighbours": [{"atoms": "Si2–Br3", "group": "Br, which leaves", "length_ang": 2.291, "bond_order": 0.87, "charge": -0.34, "hydrogen_bonds_accepted": 0}, {"atoms": "Si2–Si1", "group": "SiH₃", "length_ang": 2.345, "bond_order": 0.99, "charge": 0.39, "angle_from_the_leaving_atom": 106}, {"atoms": "Si2–O7", "group": "OH₂", "length_ang": 3.368, "bond_order": 0, "charge": -0.78, "hydrogen_bonds_accepted": 1, "angle_from_the_leaving_atom": 172}, {"atoms": "Si2–H12", "group": "H", "length_ang": 1.479, "bond_order": 0.94, "charge": -0.12, "angle_from_the_leaving_atom": 105}, {"atoms": "Si2–H13", "group": "H", "length_ang": 1.48, "bond_order": 0.94, "charge": -0.12, "angle_from_the_leaving_atom": 105}]}, {"point": "intermediate 1", "what": "an adduct", "molecules": "Si₂H₇OBr + HF + 3 H₂O", "free_energy_at_25_C_kJ_per_mol": {"ωB97M-V": 12.2, "PBE0-D3(BJ)": 15.8, "r²SCAN-D4": 13.5, "LC-ωPBE-D3(BJ)": 15.4, "ωB97M-V in C-PCM": 14.4}, "energy_without_thermal_terms_by_ωB97M-V_kJ_per_mol": -44.6, "centre": "Si2", "centre's_charge": 0.7, "centre's_neighbours": [{"atoms": "Si2–Br3", "group": "Br, which leaves", "length_ang": 2.852, "bond_order": 0.3, "charge": -0.67, "hydrogen_bonds_accepted": 1}, {"atoms": "Si2–Si1", "group": "SiH₃", "length_ang": 2.341, "bond_order": 0.99, "charge": 0.37, "angle_from_the_leaving_atom": 82}, {"atoms": "Si2–O8", "group": "OH₂", "length_ang": 1.825, "bond_order": 0.48, "charge": -0.73, "hydrogen_bonds_accepted": 0, "angle_from_the_leaving_atom": 175}, {"atoms": "Si2–H12", "group": "H", "length_ang": 1.47, "bond_order": 0.94, "charge": -0.13, "angle_from_the_leaving_atom": 81}, {"atoms": "Si2–H13", "group": "H", "length_ang": 1.473, "bond_order": 0.94, "charge": -0.13, "angle_from_the_leaving_atom": 85}]}, {"point": "saddle 1", "what": "Between the two ends of its descents, Si2–Br3 breaks, H16 moves from F5 to O6 and H22 moves from O8 to O7.", "unstable_mode_per_cm": "441i", "that_mode_mostly_changes": ["O7–H22", "O8–H22"], "free_energy_at_25_C_kJ_per_mol": {"ωB97M-V": 17.2, "PBE0-D3(BJ)": 15.7, "r²SCAN-D4": 12.1, "LC-ωPBE-D3(BJ)": 17.3, "ωB97M-V in C-PCM": 21.1}, "energy_without_thermal_terms_by_ωB97M-V_kJ_per_mol": -32.1, "centre": "Si2", "centre's_charge": 0.73, "centre's_neighbours": [{"atoms": "Si2–Br3", "group": "Br, which leaves", "length_ang": 2.958, "bond_order": 0.25, "charge": -0.71, "hydrogen_bonds_accepted": 1}, {"atoms": "Si2–Si1", "group": "SiH₃", "length_ang": 2.338, "bond_order": 0.99, "charge": 0.38, "angle_from_the_leaving_atom": 80}, {"atoms": "Si2–O8", "group": "OH₂", "length_ang": 1.789, "bond_order": 0.52, "charge": -0.77, "hydrogen_bonds_accepted": 0, "angle_from_the_leaving_atom": 179}, {"atoms": "Si2–H12", "group": "H", "length_ang": 1.474, "bond_order": 0.94, "charge": -0.13, "angle_from_the_leaving_atom": 81}, {"atoms": "Si2–H13", "group": "H", "length_ang": 1.474, "bond_order": 0.93, "charge": -0.15, "angle_from_the_leaving_atom": 80}], "other_changing_bonds": [{"atoms": "F5–H16", "length_ang": 1.068, "bond_order": 0.48}, {"atoms": "O6–H16", "length_ang": 1.302, "bond_order": 0.34}, {"atoms": "O7–H22", "length_ang": 1.229, "bond_order": 0.39}, {"atoms": "O8–H22", "length_ang": 1.184, "bond_order": 0.44}]}, {"point": "the products' complex", "molecules": "Si₂H₆O + Br⁻ + HF + H₃O⁺ + 2 H₂O", "free_energy_at_25_C_kJ_per_mol": {"ωB97M-V": 0.2, "PBE0-D3(BJ)": -4.0, "r²SCAN-D4": -9.4, "LC-ωPBE-D3(BJ)": 2.7, "ωB97M-V in C-PCM": 4.4}, "energy_without_thermal_terms_by_ωB97M-V_kJ_per_mol": -59.6, "centre": "Si2", "centre's_charge": 0.85, "centre's_neighbours": [{"atoms": "Si2–Br3", "group": "Br, which leaves", "length_ang": 4.315, "bond_order": 0, "charge": -0.74, "hydrogen_bonds_accepted": 3}, {"atoms": "Si2–Si1", "group": "SiH₃", "length_ang": 2.352, "bond_order": 0.98, "charge": 0.35}, {"atoms": "Si2–O7", "group": "OH", "length_ang": 1.678, "bond_order": 0.71, "charge": -0.86, "hydrogen_bonds_accepted": 1}, {"atoms": "Si2–H12", "group": "H", "length_ang": 1.483, "bond_order": 0.93, "charge": -0.15}, {"atoms": "Si2–H13", "group": "H", "length_ang": 1.487, "bond_order": 0.91, "charge": -0.17}]}], "barrier": {"at_25_C_kJ_per_mol": {"ωB97M-V": 32.1, "PBE0-D3(BJ)": 32.0, "r²SCAN-D4": 31.7, "LC-ωPBE-D3(BJ)": 31.6, "ωB97M-V in C-PCM": 35.9}, "range_over_the_methods_kJ_per_mol": 4.3, "that_range_as_percent_of_ωB97M-V's_barrier": 13, "by_ωB97M-V_it_runs": "from the separate reactants to held point 1", "its_parts_by_ωB97M-V_kJ_per_mol": {"energy_in_a_vacuum": -21.3, "the_continuum": 1.5, "zero_point_energy": 3.7, "thermal_enthalpy": 2.5, "minus_T_times_entropy": 45.8}, "the_same_rise_by_the_structures'_B3LYP-D4_kJ_per_mol": 35.8}, "rates": [{"celsius": 25, "barrier_by_ωB97M-V_kJ_per_mol": 32.1, "log10_of_the_rate_per_second_with_1_mol_per_L_of_etchant": {"ωB97M-V": 7.2, "PBE0-D3(BJ)": 7.2, "r²SCAN-D4": 7.2, "LC-ωPBE-D3(BJ)": 7.3, "ωB97M-V in C-PCM": 6.5}, "log10_of_the_dilute_rate_constant_from_the_separate_reactants_by_ωB97M-V_L_per_mol_s": 7.2}, {"celsius": 80, "barrier_by_ωB97M-V_kJ_per_mol": 41.3, "log10_of_the_rate_per_second_with_1_mol_per_L_of_etchant": {"ωB97M-V": 6.8, "PBE0-D3(BJ)": 6.8, "r²SCAN-D4": 6.8, "LC-ωPBE-D3(BJ)": 6.8, "ωB97M-V in C-PCM": 6.2}}], "another_path": {"mechanism": "direct: no adduct of the new group was found to lie on the path", "points": ["the reactants' complex", {"point": "held point 2", "what": "No lower saddle was found for this part, in which Si2–O7 forms, Si2–Br3 breaks, H16 moves from F5 to O8 and H19 moves from O7 to F5. In its place this is the structure relaxed with Si2–O7 held apart, from which DFT falls to the bonded side when it's let go.", "force_left_on_that_bond_eV_per_ang": 0.07, "free_energy_at_25_C_kJ_per_mol": {"ωB97M-V": 32.6, "PBE0-D3(BJ)": 34.4, "r²SCAN-D4": 34.6, "LC-ωPBE-D3(BJ)": 31.2, "ωB97M-V in C-PCM": 38.2}, "energy_without_thermal_terms_by_ωB97M-V_kJ_per_mol": -7.6, "centre": "Si2", "centre's_charge": 0.52, "centre's_neighbours": [{"atoms": "Si2–Br3", "group": "Br, which leaves", "length_ang": 2.297, "bond_order": 0.86, "charge": -0.33, "hydrogen_bonds_accepted": 0}, {"atoms": "Si2–Si1", "group": "SiH₃", "length_ang": 2.344, "bond_order": 0.98, "charge": 0.41, "angle_from_the_leaving_atom": 106}, {"atoms": "Si2–O7", "group": "OH₂", "length_ang": 3.368, "bond_order": 0, "charge": -0.83, "hydrogen_bonds_accepted": 0, "angle_from_the_leaving_atom": 167}, {"atoms": "Si2–H12", "group": "H", "length_ang": 1.478, "bond_order": 0.94, "charge": -0.12, "angle_from_the_leaving_atom": 105}, {"atoms": "Si2–H13", "group": "H", "length_ang": 1.477, "bond_order": 0.94, "charge": -0.12, "angle_from_the_leaving_atom": 105}]}, "the products' complex"], "barrier_at_25_C_kJ_per_mol": {"ωB97M-V": 32.6, "PBE0-D3(BJ)": 34.4, "r²SCAN-D4": 34.6, "LC-ωPBE-D3(BJ)": 31.2, "ωB97M-V in C-PCM": 38.2}}, "other_minima": [{"point": "intermediate 2", "what": "an adduct", "molecules": "Si₂H₅BrF⁻ + H₃O⁺ + 3 H₂O", "free_energy_at_25_C_kJ_per_mol": {"ωB97M-V": -13.5, "PBE0-D3(BJ)": -7.0, "r²SCAN-D4": -11.3, "LC-ωPBE-D3(BJ)": -6.8, "ωB97M-V in C-PCM": -5.7}, "energy_without_thermal_terms_by_ωB97M-V_kJ_per_mol": -73.3, "centre": "Si2", "centre's_charge": 0.79, "centre's_neighbours": [{"atoms": "Si2–Br3", "group": "Br, which leaves", "length_ang": 2.928, "bond_order": 0.27, "charge": -0.71, "hydrogen_bonds_accepted": 1}, {"atoms": "Si2–Si1", "group": "SiH₃", "length_ang": 2.342, "bond_order": 0.98, "charge": 0.36, "angle_from_the_leaving_atom": 80}, {"atoms": "Si2–F5", "group": "F", "length_ang": 1.713, "bond_order": 0.47, "charge": -0.61, "hydrogen_bonds_accepted": 1, "angle_from_the_leaving_atom": 176}, {"atoms": "Si2–H12", "group": "H", "length_ang": 1.476, "bond_order": 0.93, "charge": -0.14, "angle_from_the_leaving_atom": 83}, {"atoms": "Si2–H13", "group": "H", "length_ang": 1.473, "bond_order": 0.93, "charge": -0.15, "angle_from_the_leaving_atom": 78}]}], "ways_into_side_wells": [{"from": "the reactants' complex", "to": "intermediate 2", "point": "saddle 2", "what": "Between the two ends of its descents, Si2–F5 forms, H14 moves from O6 to O4 and H22 moves from F5 to O6.", "unstable_mode_per_cm": "39i", "that_mode_mostly_changes": ["Si2–F5", "O6–H22"], "free_energy_at_25_C_kJ_per_mol": {"ωB97M-V": 26.7, "PBE0-D3(BJ)": 28.5, "r²SCAN-D4": 23.8, "LC-ωPBE-D3(BJ)": 28.4, "ωB97M-V in C-PCM": 31.7}, "energy_without_thermal_terms_by_ωB97M-V_kJ_per_mol": -22.6, "note": "By ωB97M-V, with the thermal terms, it lies under a neighbouring minimum, and so is no barrier from that side.", "centre": "Si2", "centre's_charge": 0.56, "centre's_neighbours": [{"atoms": "Si2–Br3", "group": "Br, which leaves", "length_ang": 2.331, "bond_order": 0.8, "charge": -0.39, "hydrogen_bonds_accepted": 0}, {"atoms": "Si2–Si1", "group": "SiH₃", "length_ang": 2.343, "bond_order": 0.99, "charge": 0.4, "angle_from_the_leaving_atom": 101}, {"atoms": "Si2–F5", "group": "FH", "length_ang": 2.595, "bond_order": 0.08, "charge": -0.57, "hydrogen_bonds_accepted": 1, "angle_from_the_leaving_atom": 174}, {"atoms": "Si2–H12", "group": "H", "length_ang": 1.475, "bond_order": 0.94, "charge": -0.12, "angle_from_the_leaving_atom": 102}, {"atoms": "Si2–H13", "group": "H", "length_ang": 1.475, "bond_order": 0.94, "charge": -0.12, "angle_from_the_leaving_atom": 102}], "other_changing_bonds": [{"atoms": "F5–H22", "length_ang": 1.108, "bond_order": 0.44}, {"atoms": "O6–H22", "length_ang": 1.245, "bond_order": 0.39}]}], "net_reaction": {"about": "That bond's reaction with the neutral reagent, between separate molecules in the continuum with no explicit water, each at 1 mol/L but for water, which is pure. Against eight measured equilibria, ωB97M-V's net reactions are 28 kJ/mol (109%) too favourable for the four in which HF replaces a borate's OH, and 6 (47%) off on average for the rest.", "smiles": "O + [SiH3][SiH2]Br >> Br + O[SiH2][SiH3]", "free_energy_at_25_C_kJ_per_mol": {"ωB97M-V": 11.7, "PBE0-D3(BJ)": 19.7, "r²SCAN-D4": 11.9, "LC-ωPBE-D3(BJ)": 14.2, "CCSD(T)": 14.3, "ωB97M-V in C-PCM": 5.1}, "energy_without_thermal_terms_by_ωB97M-V_kJ_per_mol": 27.1}, "starts_in_the_search": 11315, "doubts": ["Some of these results are doubtful; see the notes after them."], "series": ["Si–Br, with H or SiH₃ on the centre, in which what changes is the number of SiH₃ groups on the centre", "SiH₂(SiH₃)–Br with each etchant"], "structures_ang": {"the separate cluster": ["Si 1.222 0.117 -0.001", "Si -1.102 -0.090 0.229", "Br -1.976 -0.314 -1.864", "H 1.846 0.265 1.340", "H 1.752 -1.099 -0.667", "H 1.522 1.313 -0.827", "H -1.748 1.109 0.814", "H -1.514 -1.301 0.976"], "the reactants' complex": ["Si -2.812 1.338 0.384", "Si -1.690 -0.178 -1.006", "Br -3.360 -1.694 -1.663", "O 0.807 0.878 2.212", "F 1.624 -1.727 2.035", "O 2.143 -2.324 -0.235", "O 2.147 -0.119 -1.721", "O 0.237 1.312 -0.372", "H -2.266 1.237 1.762", "H -2.605 2.724 -0.113", "H -4.269 1.054 0.422", "H -1.245 0.317 -2.322", "H -0.740 -1.099 -0.356", "H -0.039 0.892 2.686", "H 1.080 -0.065 2.207", "H 1.859 -1.979 1.063", "H 2.165 -1.512 -0.824", "H 3.027 -2.722 -0.292", "H 1.472 0.459 -1.287", "H 1.803 -0.283 -2.613", "H 0.195 2.262 -0.562", "H 0.467 1.227 0.595"], "held point 1": ["Si -1.836 -0.882 -0.408", "Si -1.767 0.646 -2.185", "Br -3.266 -0.130 -3.734", "O 0.361 1.647 2.452", "F 1.343 -0.859 2.979", "O 1.706 -2.115 0.963", "O 0.698 1.889 -0.257", "O 1.948 -0.388 -1.030", "H -1.099 -0.373 0.772", "H -1.240 -2.167 -0.856", "H -3.259 -1.104 -0.046", "H -0.474 0.704 -2.899", "H -2.233 2.006 -1.835", "H 0.680 0.746 2.675", "H -0.583 1.637 2.674", "H 1.483 -1.401 2.111", "H 1.762 -1.489 0.179", "H 0.954 -2.702 0.783", "H 0.569 1.841 0.724", "H 1.213 2.695 -0.409", "H 1.545 -0.664 -1.867", "H 1.495 0.462 -0.785"], "intermediate 1": ["Si 1.682 0.733 0.465", "Si 0.514 -0.750 -0.919", "Br 2.357 -2.603 0.223", "O -0.047 2.490 -2.810", "F -1.443 -0.481 2.388", "O -2.551 0.771 0.201", "O 0.028 -2.412 2.560", "O -0.787 0.328 -1.608", "H 3.100 0.821 0.033", "H 1.090 2.098 0.361", "H 1.621 0.316 1.886", "H -0.442 -1.708 -0.345", "H 1.137 -1.123 -2.201", "H 0.622 2.957 -2.283", "H 0.386 2.307 -3.660", "H -0.811 -1.272 2.436", "H -2.229 0.298 0.999", "H -3.412 0.373 -0.004", "H 0.478 -2.403 3.421", "H 0.752 -2.467 1.888", "H -1.538 0.546 -0.942", "H -0.506 1.183 -2.090"], "saddle 1": ["Si 0.434 2.099 0.021", "Si 0.389 0.510 -1.693", "Br 3.287 0.572 -1.104", "O 2.348 -1.901 0.851", "F -1.828 -1.778 1.202", "O 0.220 -1.247 2.270", "O -2.959 0.000 -0.311", "O -1.363 0.492 -2.052", "H -0.955 2.561 0.316", "H 1.227 3.284 -0.389", "H 0.992 1.529 1.271", "H 0.884 0.899 -3.026", "H 0.618 -0.904 -1.344", "H 3.092 -2.145 1.424", "H 2.688 -1.162 0.291", "H -0.898 -1.526 1.664", "H 1.032 -1.469 1.719", "H 0.273 -0.295 2.456", "H -2.541 -0.663 0.309", "H -3.130 0.803 0.212", "H -1.655 0.080 -2.884", "H -2.156 0.259 -1.204"], "the products' complex": ["Si 2.043 -0.903 -2.259", "Si 2.469 -0.074 -0.100", "Br -1.125 1.935 -1.391", "O -1.947 -1.225 -1.035", "F -1.732 -1.919 1.244", "O -2.191 1.979 1.764", "O 1.141 0.726 0.541", "O -0.577 0.110 2.357", "H 0.846 -1.784 -2.261", "H 3.221 -1.700 -2.697", "H 1.829 0.204 -3.225", "H 2.764 -1.172 0.852", "H 3.634 0.850 -0.128", "H -1.693 -0.273 -1.149", "H -1.334 -1.726 -1.600", "H -1.251 0.887 2.199", "H -1.967 2.110 0.812", "H -1.816 -1.620 0.246", "H 0.521 1.186 -0.084", "H -1.995 2.827 2.194", "H -1.025 -0.718 2.012", "H 0.186 0.301 1.708"], "held point 2": ["Si 2.969 -0.573 1.962", "Si 0.899 -0.459 0.869", "Br -0.337 -2.217 1.679", "O -1.273 -1.716 -2.323", "F -0.503 2.387 -1.557", "O -2.953 0.277 1.244", "O 2.114 2.245 -0.729", "O -2.130 0.663 -1.323", "H 3.581 -1.895 1.678", "H 2.746 -0.436 3.423", "H 3.873 0.506 1.490", "H 0.969 -0.681 -0.590", "H 0.099 0.741 1.189", "H -0.314 -1.801 -2.206", "H -1.644 -2.463 -1.827", "H -1.203 1.614 -1.436", "H -3.903 0.088 1.288", "H -2.529 -0.515 1.615", "H 1.187 2.265 -1.046", "H 2.574 1.665 -1.353", "H -2.414 0.515 -0.384", "H -1.807 -0.212 -1.662"], "intermediate 2": ["Si 0.450 0.884 -1.871", "Si 0.091 2.119 0.086", "Br 2.964 2.547 -0.288", "O -1.894 -0.815 1.007", "F -1.560 1.779 0.389", "O 2.731 -0.481 1.114", "O -2.424 -2.067 -1.159", "O 0.352 -1.582 1.797", "H 0.937 1.757 -2.967", "H -0.837 0.276 -2.326", "H 1.409 -0.227 -1.656", "H 0.033 3.587 -0.046", "H 0.636 1.633 1.365", "H -2.117 -1.304 0.129", "H -1.880 0.155 0.816", "H 1.181 -1.111 1.507", "H 2.819 0.404 0.694", "H -0.932 -1.105 1.331", "H -2.168 -1.533 -1.930", "H -3.374 -2.235 -1.271", "H 0.385 -1.596 2.766", "H 3.196 -1.084 0.514"], "saddle 2": ["Si 1.753 0.854 0.967", "Si 1.365 2.447 -0.708", "Br 2.983 4.041 -0.185", "O -0.331 -2.987 -0.113", "F -0.550 0.857 -1.441", "O 0.161 -1.304 -2.042", "O -1.876 -1.719 1.716", "O -2.049 0.858 0.823", "H 1.465 1.488 2.280", "H 3.193 0.489 0.920", "H 0.934 -0.371 0.820", "H 1.730 2.075 -2.088", "H 0.122 3.236 -0.618", "H -0.033 -1.964 -1.295", "H 0.496 -3.245 0.324", "H -1.574 0.881 -0.037", "H -0.321 -1.618 -2.824", "H -1.461 -1.683 2.591", "H -0.869 -2.535 0.592", "H -1.954 -0.774 1.428", "H -2.954 1.139 0.621", "H -0.232 -0.164 -1.730"]}, "notes_on_the_results": {"doubts": ["A side branch leads to intermediate 2, with another of the molecules bound to the centre. By our calculation of a like case, in which that molecule is the etchant, breaking the named bond from there, or one like it, is easier than returning to the path. That rival reaction may well be the main one, and the barrier leaves its branch out.", "The highest point of the climb is held point 1, and no saddle, so the barrier is only a rough one."]}, "run_times": ["search by a learned potential (OrbMol-v2) plus a model of solvation, 3 runs (14 to 22 atoms): 142 to 1,199 s each on 16 vCPUs (AMD EPYC, Intel Xeon).", "convergence of saddles, with the descents to their ends, by B3LYP-D4 in C-PCM water, in PySCF, 4 runs (22 atoms): 341 to 441 s each on 8 vCPUs (AMD EPYC).", "relaxation of the lowest candidates by B3LYP-D4 in C-PCM water, in PySCF, 4 runs (22 atoms): 279 to 509 s each on 8 vCPUs (AMD EPYC, Intel Xeon).", "vibrations by B3LYP-D4 in C-PCM water, in PySCF, 8 runs (22 atoms): 420 to 1,142 s each on 16 vCPUs (AMD EPYC, Intel Xeon).", "def2-TZVPD single points in PySCF, in four functionals in SMD water, and in ωB97M-V also in C-PCM and a vacuum, 14 runs (2 to 22 atoms): 16 to 585 s each on 4 vCPUs (AMD EPYC, Intel Xeon).", "search by a learned potential (OrbMol-v2) plus a model of solvation, 4 runs (2 to 9 atoms): 10 to 26 s each on 4 vCPUs (AMD EPYC, Intel Xeon).", "relaxation of the lowest candidates by B3LYP-D4 in C-PCM water, in PySCF, 6 runs (2 to 14 atoms): 16 to 144 s each on 4 vCPUs (AMD EPYC).", "vibrations by B3LYP-D4 in C-PCM water, in PySCF, 6 runs (2 to 14 atoms): 7 to 233 s each on 4 vCPUs (AMD EPYC)."]}